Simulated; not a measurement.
{"formula": "Bi2MnSbO8", "space_group": "Cmmm", "property": "relaxed structure and formation energy", "method": {"name": "r²SCAN+U (U = 1.7 eV on Mn)", "program": "dft", "known_error": "On oxides and halides with a U in our tests, it missed measured formation enthalpies by 0.03 eV per atom and volumes by 1% on average. Its competing phases and elements may have used one too. Put on one zero, their energies agreed within 0.13 meV per atom in nine of ten, but about one magnetic run in fifty ended in another state."}, "notes": ["A learned potential took the relaxation's first steps, and DFT finished it. No distortion of lower symmetry was looked for, except any that an order of spins or orbitals brings, so the crystal may be unstable against one.", "The values with spin–orbit coupling rest on a further run, with no atom moved and the spins started along c. All the others leave it out. In our tests on four compounds of Pb, formation energies lay 0.12 eV per atom below measured enthalpies on average without the coupling, and 0.03 below with it.", "The hull is built from a list of measured and predicted phases of these elements, in the same method. Most of those were relaxed by a learned potential and then loosely by DFT, which in a few left the potential's cell as it was.", "The energies of the metals with a U, and of O₂, F₂ and Cl₂, each have a shift that is fitted to measured formation enthalpies.", "The states at the Fermi level are averaged over about 0.1 eV.", "A label such as O1 counts that element's sites, in the structure's order.", "Our list of phases has no other structure of this formula, so none was compared.", "r²SCAN+U can choose the wrong magnetic order, or give one to a crystal that really has none."], "caution": "Some of these results are doubtful; see the notes after them.", "structure": {"cell": {"a": 6.778, "b": 6.911, "c": 6.72}, "sites": [["Bi", "4k", 0, 0, 0.2461], ["Mn", "2b", 0.5, 0, 0], ["Sb", "2c", 0.5, 0, 0.5], ["O", "4g", 0.2146, 0, 0], ["O", "4h", 0.2066, 0, 0.5], ["O", "8n", 0, 0.3182, 0.266]], "relaxed_in": "r²SCAN+U (U = 1.7 eV on Mn)", "before_relaxation": {"source": "a calculated one from the Alexandria database", "space_group": "Cmmm", "cell": {"a": 6.896, "b": 6.99, "c": 6.812}, "sites": [["Bi", "4k", 0, 0, 0.2467], ["Mn", "2b", 0.5, 0, 0], ["Sb", "2c", 0.5, 0, 0.5], ["O", "4g", 0.2099, 0, 0], ["O", "4h", 0.207, 0, 0.5], ["O", "8n", 0, 0.3188, 0.266]]}}, "values": {"formation_energy_eV_per_atom": -1.424, "energy_above_hull_meV_per_atom": 156, "band_gap_eV": 0.0, "states_at_fermi_level_per_eV_per_atom": 0.19, "unenhanced_sommerfeld_coefficient_mJ_per_K2_per_mol_of_atoms": 0.45, "density_g_per_cm3": 7.63, "volume_Å3_per_atom": 13.11, "magnetic_order": "antiferromagnetic", "kind_of_order_is_decided_in_this_method": false, "net_moment_μB_per_formula_unit": 0.0, "formation_energy_with_spin_orbit_eV_per_atom": -1.337, "band_gap_with_spin_orbit_eV": 0.0, "states_at_fermi_level_with_spin_orbit_per_eV_per_atom": 0.19, "dimensions_of_bonding": 3, "is_polar": false, "nearest_neighbours_Å": {"Mn–O": 1.93, "Sb–O": 1.99, "Bi–O": 2.2}, "neighbours": {"Bi": "6 O (4 at 2.20 and 2 at 2.21 Å) [BiO₆ octahedron, angles 79 to 99°]", "Mn": "6 O (2 at 1.93 and 4 at 2.18 Å, the nearest two 180° apart) [MnO₆ octahedron, uneven bonds, angles 70 to 110°]", "Sb": "6 O (2 at 1.99 and 4 at 2.01 Å) [SbO₆ octahedron, angles 77 to 103°]", "O1": "1 Mn at 1.93 Å and 2 Bi at 2.20 Å", "O2": "1 Sb at 1.99 Å and 2 Bi at 2.21 Å", "O3": "1 Sb at 2.01 Å, 1 Mn at 2.18 Å and 1 Bi at 2.20 Å"}, "shortest_distances_of_other_pairs_Å": {"Bi–Bi": 3.31, "Mn–Sb": 3.36, "Bi–Mn": 3.77, "Bi–Sb": 3.79}, "lowest_mixture_of_other_formulas": [{"formula": "BiSbO4", "space_group": "C2/c", "share_of_atoms": 0.5, "formation_energy_eV_per_atom": -1.614, "structure_is_from": "the Materials Project"}, {"formula": "Bi3Mn3O11", "space_group": "Pn-3", "share_of_atoms": 0.472, "formation_energy_eV_per_atom": -1.637, "structure_is_by_analogy": true}, {"formula": "O2", "share_of_atoms": 0.028}], "energy_above_that_mixture_meV_per_atom": 156}, "notes_on_the_results": {"notes": ["Through its 6 O, Bi shares edges with 2 Bi, and corners with 4 Mn and 4 Sb. Through its 6 O, Mn shares edges with 2 Sb, and corners with 8 Bi. Through its 6 O, Sb shares edges with 2 Mn, and corners with 8 Bi.", "The formation energy is relative to rhombohedral Bi, Mn's fitted energy, rhombohedral Sb and O₂'s fitted energy.", "Occupations of the d shells' natural orbitals, out of 1 for each spin, with U = 1.7 eV on Mn: Mn, majority 1.00, 0.99, 0.98 × 2, 0.61 and minority 0.19, 0.11, 0.07, 0.06, 0.02.", "The electrons with a U may settle in several states, and this is the lowest that a search found in this cell.", "The crystal comes out as a metal with its U, which suits insulators: a U favours moments, and an order of charges or orbitals that would open a gap can be missed."]}, "run_times": {"relaxation_and_ground_state": ["The learned potential PET-OMat, first guess at the structure, which DFT may not use (12 atoms): 13 s on 4 vCPUs (AMD EPYC).", "r²SCAN+U single point, 8 runs (spin-polarised): from 12 s (12 atoms, 72 k-points) to 26 s (12 atoms, 192 k-points, light settings) on 4 vCPUs (AMD EPYC), summing to 2.4 min.", "r²SCAN+U single point, 7 runs (spin-polarised): from 12 s (24 atoms, 96 k-points, light settings) to 28 s (24 atoms, 300 k-points) on 16 vCPUs (AMD EPYC), summing to 1.9 min.", "r²SCAN+U search for the lowest filling of the orbitals, 2 runs (3×3×3 k-mesh, spin-polarised, light settings): 12 s (12 atoms) and 14 s (24 atoms) on 4 vCPUs (AMD EPYC).", "r²SCAN+U relaxation, 2 runs (spin-polarised): 25 s (24 atoms, 128 k-points, 5 steps) and 27 s (12 atoms, 256 k-points, 9 steps) on 16 vCPUs (AMD EPYC).", "r²SCAN+U single point with band energies (24 atoms, 300 k-points, bands at 158 k-points, spin-polarised): 62 s on 16 vCPUs (AMD EPYC).", "r²SCAN+U single point with density of states (24 atoms, 54 k-points, 432-point k-mesh for the density of states, spin-polarised): 26 s on 16 vCPUs (AMD EPYC).", "r²SCAN+U+SOC single point with density of states (24 atoms, 54 k-points, 432-point k-mesh for the density of states): 7.7 min on 16 vCPUs (AMD EPYC).", "Together these used 3.4 vCPU-hours."]}}